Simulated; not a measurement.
{"formula": "PdAu4Sn", "space_group": "C2/m", "property": "relaxed structure and formation energy", "method": {"name": "r²SCAN", "program": "dft", "known_error": "On alloys and other crystals with few anions or none in our tests, it missed measured formation enthalpies by 0.05 eV per atom and volumes by 1.5% on average. Its competing phases and elements may have used any of our builds. Put on one zero, their energies agreed within 0.13 meV per atom in nine of ten, but about one magnetic run in fifty ended in another state."}, "notes": ["A learned potential took the relaxation's first steps, and DFT finished it. No distortion of lower symmetry was looked for, except any that an order of spins or orbitals brings, so the crystal may be unstable against one.", "The values with spin–orbit coupling rest on a further run, with no atom moved. All the others leave it out.", "The hull is built from a list of measured and predicted phases of these elements, in the same method. Most of those were relaxed by a learned potential and then loosely by DFT, which in a few left the potential's cell as it was.", "In our tests the cohesive energies of 22 transition metals missed by 0.4 eV per atom on average, and a compound carries its elements' errors in proportion.", "The states at the Fermi level are averaged over about 0.1 eV.", "A label such as Au1 counts that element's sites, in the structure's order.", "The formation energy is relative to fcc Pd (ferromagnetic in r²SCAN, unlike the real metal; the moments lower that metal by about 10 meV per Pd atom), fcc Au and grey Sn.", "Our list of phases has no other structure of this formula, so none was compared.", "r²SCAN puts grey tin, the reference for Sn, about 0.1 eV per atom too far below white tin, the metal (against the real difference in Mehl et al., arXiv:2010.07168). So a metal's formation energy can be about 0.1 eV too high for each Sn atom, as our fit to measured intermetallics also finds, with a wide scatter. That changes its energy above the hull only where elemental Sn is a competing phase."], "structure": {"cell": {"a": 9.561, "b": 4.24, "c": 5.645, "beta": 110.64}, "sites": [["Pd", "2a", 0, 0, 0], ["Au", "4i", 0.3333, 0, 0.1627], ["Au", "4i", 0.3339, 0, 0.6707], ["Sn", "2c", 0, 0, 0.5]], "relaxed_in": "r²SCAN", "before_relaxation": {"source": "a calculated one from the Alexandria database", "space_group": "C2/m", "cell": {"a": 9.695, "b": 4.246, "c": 5.755, "beta": 111.66}, "sites": [["Pd", "2a", 0, 0, 0], ["Au", "4i", 0.3326, 0, 0.1627], ["Au", "4i", 0.3344, 0, 0.6717], ["Sn", "2c", 0, 0, 0.5]]}}, "values": {"formation_energy_eV_per_atom": -0.098, "energy_above_hull_meV_per_atom": 70, "cohesive_energy_eV_per_atom": 3.61, "band_gap_eV": 0.0, "states_at_fermi_level_per_eV_per_atom": 0.32, "unenhanced_sommerfeld_coefficient_mJ_per_K2_per_mol_of_atoms": 0.76, "density_g_per_cm3": 15.71, "volume_Å3_per_atom": 17.84, "magnetic_order": "none", "formation_energy_with_spin_orbit_eV_per_atom": -0.095, "band_gap_with_spin_orbit_eV": 0.0, "states_at_fermi_level_with_spin_orbit_per_eV_per_atom": 0.34, "dimensions_of_bonding": 3, "is_polar": false, "nearest_neighbours_Å": {"Au–Au": 2.78, "Pd–Sn": 2.82}, "neighbours": {"Pd": "2 Sn at 2.82 Å and 10 Au (4 at 2.90, 4 at 2.98 and 2 at 2.99 Å) [cuboctahedron]", "Au1": "7 Au at 2.78 to 3.00 Å, 2 Sn at 2.92 Å and 3 Pd (2 at 2.98 and 1 at 2.99 Å) [cuboctahedron]", "Au2": "7 Au at 2.78 to 3.00 Å, 2 Pd at 2.90 Å and 3 Sn (1 at 2.99 and 2 at 3.00 Å) [cuboctahedron]", "Sn": "2 Pd at 2.82 Å and 10 Au (4 at 2.92, 2 at 2.99 and 4 at 3.00 Å) [cuboctahedron]"}, "lowest_mixture_of_other_formulas": [{"formula": "Au", "share_of_atoms": 0.667}, {"formula": "PdSn", "space_group": "Pnma", "share_of_atoms": 0.333, "formation_energy_eV_per_atom": -0.503, "structure_is_from": "the Materials Project"}], "energy_above_that_mixture_meV_per_atom": 70}, "notes_on_the_results": {"notes": ["No lower state came from starting with parallel or opposed spins."]}, "run_times": {"relaxation_and_ground_state": ["The learned potential PET-MAD, first guess at the structure, which DFT may not use (6 atoms): 12 s on 4 vCPUs (AMD EPYC).", "r²SCAN single point, 10 runs (6 atoms): from 9 s (300 k-points, light settings) to 24 s (864 k-points) on 4 vCPUs (AMD EPYC), summing to 2.4 min.", "r²SCAN single point, 4 runs (12 atoms, spin-polarised, light settings): from 12 s (150 k-points) to 18 s (192 k-points) on 16 vCPUs (AMD EPYC), summing to 59 s.", "r²SCAN relaxation, 2 runs (6 atoms): 14 s (405 k-points, 7 steps) and 18 s (864 k-points, 5 steps) on 16 vCPUs (AMD EPYC).", "r²SCAN single point with band energies (6 atoms, 480 k-points, bands at 596 k-points): 17 s on 16 vCPUs (AMD EPYC).", "r²SCAN single point with density of states (6 atoms, 240 k-points, 1,920-point k-mesh for the density of states): 9 s on 16 vCPUs (AMD EPYC).", "r²SCAN+SOC single point with density of states (6 atoms, 240 k-points, 1,920-point k-mesh for the density of states): 40 s on 16 vCPUs (AMD EPYC).", "Together these used 52 vCPU-minutes."]}}